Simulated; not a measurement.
{"formula": "Ca2(C2O4)Cl2·2H2O", "space_group": "C2/m", "property": "electronic permittivity and Born charges", "method": {"name": "HSE06 perturbation theory, with the ions held, on the structure from r²SCAN", "program": "dft", "known_error": "In our tests of HSE06 on 19 crystals without moments, the electronic permittivity was typically 2% from the measured one, and at worst 35% too low, but no tested crystal was molecular or hydrogen-bonded."}, "notes": ["The indices and the reflectance, at normal incidence, hold well below the gap and above the vibrations, and the polarisability is by Clausius and Mossotti's relation. A single permittivity is a mean over directions, and the single index and the reflectance follow from the mean electronic permittivity. The principal indices are listed lowest first, and the birefringence is their spread.", "Tensors have x along a and y in the plane of a and b, and a Born tensor is that of the atom at its site's listed position, with a row for each direction of the field. An element's sites are numbered in the structure's order.", "The structure's stability wasn't tested in HSE06.", "The remaining notes are on the crystal's structure and ground state.", "The gap in r²SCAN is typically 20 to 30% too narrow, by our tests."], "structure": {"cell": {"a": 9.779, "b": 7.346, "c": 6.931, "beta": 130.84}, "sites": [["Ca", "4i", 0.1364, 0, 0.8866], ["H", "8j", 0.0903, 0.2722, 0.5282], ["C", "4g", 0, 0.3942, 0], ["O", "4h", 0, 0.1895, 0.5], ["O", "8j", 0.1108, 0.3178, 0.9916], ["Cl", "4i", 0.2362, 0, 0.3784]], "relaxed_in": "r²SCAN", "starting_structure": "a measured one from the Crystallography Open Database"}, "values": {"electronic_permittivity": 2.69, "refractive_index": 1.64, "principal_refractive_indices": [1.567, 1.646, 1.706], "birefringence": 0.139, "reflectance_below_the_gap": 0.059, "electronic_polarisability_Å3_per_formula_unit": 16.2, "electronic_permittivity_tensor": [[2.91, 0, 0.04], [0, 2.71, 0], [0.04, 0, 2.46]], "born_charges_e": [{"site": "Ca", "mean": 2.49, "tensor": [[2.74, 0, 0.07], [0, 2.39, 0], [0.01, 0, 2.34]]}, {"site": "H", "mean": 0.6, "tensor": [[0.72, 0.31, 0.1], [0.36, 0.68, 0.12], [0.13, 0.16, 0.4]]}, {"site": "C", "mean": 1.63, "tensor": [[2.9, 0, -0.07], [0, 1.37, 0], [-0.06, 0, 0.63]]}, {"site": "O1", "mean": -1.22, "tensor": [[-1.37, 0, 0], [0, -1.22, 0], [-0.08, 0, -1.09]]}, {"site": "O2", "mean": -1.48, "tensor": [[-2.25, 0.61, -0.02], [0.28, -1.42, -0.05], [-0.02, -0.06, -0.77]]}, {"site": "Cl", "mean": -1.14, "tensor": [[-1.22, 0, -0.15], [0, -1.05, 0], [-0.1, 0, -1.14]]}]}, "measured": ["The measured refractive index is 1.645, the middle of three principal indices (quoted by Jambor et al., American Mineralogist, 2002).", "An index that is measured with visible or near-infrared light lies above its long-wavelength limit, and the more so the nearer the light is to the gap.", "Measured: refractive index 1.565 (at 589 nm, least principal value, optical mineralogy)."], "ground_state": {"method": "r²SCAN", "program": "dft", "energy_above_hull_meV_per_atom": 2, "magnetic_order": "none"}, "run_times": {"this_property": ["HSE06 single point (16 atoms, 16 k-points): 8 s on 16 vCPUs (AMD EPYC).", "HSE06 DFPT permittivity and Born charges with their ground state (16 atoms, 16 k-points, further k-points of its own for the field's response): 35 s on 16 vCPUs (AMD EPYC).", "Together these used 11 vCPU-minutes."]}}